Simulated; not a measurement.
{"material": "amorphous Hf₆₆Al₂₃Mg₁₁ oxide", "nominal_atomic_percent": {"Al": 8.29, "Hf": 23.78, "Mg": 3.96, "O": 63.96}, "how_its_cells_were_made": "The learned potential PET-MAD-S 1.6 cooled 6 melts of about 98 atoms (starting temperature 4000 to 4500 K) at 89 to 99 K/ps, with its pressure corrected to DFT's, to 45% of their starting temperature, and then to 300 K in a few ps. VASP, in r²SCAN+rVV10 without spin, then relaxed each glass's atoms and volume at 0 K. Springs kept the hot anions from pairing. So fast a quench leaves more disorder than a real glass has, and the composition may really crystallise or unmix.", "cell": "Number 4 of 6. One cell's values scatter about the glass's.", "atoms_in_the_cell": {"Al": 8, "Hf": 23, "Mg": 4, "O": 62}, "structure": {"method": "A learned potential's quench, last relaxed in r²SCAN+rVV10 by our DFT code.", "cubic_cell_side_angstrom": 10.263, "positions_angstrom": {"Al": [[0.01, 9.93, 9.69], [6.46, 1.91, 4.53], [3.86, 6.34, 6.33], [9.76, 6.39, 10.15], [1.72, 7.88, 0.82], [0.23, 3.33, 2.35], [2.24, 4.67, 1.03], [9.85, 3.57, 6.79]], "Hf": [[4.69, 3.14, 2.12], [10.24, 8.04, 6.96], [1.98, 1.14, 7.55], [2.02, 4.34, 4.63], [7.14, 7.47, 1.9], [8.87, 6.0, 4.34], [2.0, 8.03, 4.35], [7.79, 9.31, 4.52], [4.33, 3.26, 6.25], [7.77, 4.49, 1.51], [6.83, 9.71, 9.85], [9.79, 2.82, 9.66], [5.06, 5.32, 9.67], [2.87, 1.05, 4.29], [7.05, 4.48, 7.11], [6.63, 7.82, 7.25], [2.41, 0.85, 0.7], [10.09, 1.22, 4.76], [5.03, 2.07, 9.36], [1.93, 5.78, 8.45], [3.52, 8.65, 8.15], [8.19, 0.74, 7.29], [4.86, 9.61, 2.29]], "Mg": [[4.84, 9.73, 5.62], [7.72, 1.1, 2.02], [9.82, 9.03, 2.1], [5.3, 6.22, 4.06]], "O": [[3.16, 10.05, 6.65], [4.76, 7.92, 6.31], [5.99, 3.52, 0.42], [4.76, 1.41, 5.14], [6.46, 1.0, 8.43], [6.54, 2.87, 2.97], [8.94, 4.65, 10.03], [10.23, 1.64, 6.84], [0.24, 3.58, 5.14], [2.34, 2.33, 5.77], [0.01, 8.24, 0.16], [8.89, 0.79, 9.35], [3.61, 2.51, 0.48], [3.25, 6.4, 4.53], [9.23, 4.43, 3.01], [8.39, 2.99, 7.82], [8.12, 8.9, 8.25], [1.19, 6.01, 0.41], [5.85, 0.81, 0.79], [8.9, 2.59, 1.33], [7.07, 5.74, 3.29], [8.08, 1.49, 5.27], [1.29, 10.02, 4.73], [2.1, 7.47, 6.85], [9.09, 0.23, 3.33], [5.68, 8.47, 0.87], [8.01, 9.32, 1.2], [3.36, 0.22, 9.25], [1.28, 7.86, 2.57], [6.72, 6.09, 8.32], [0.59, 0.15, 1.08], [3.08, 4.71, 9.65], [0.79, 9.53, 8.07], [7.91, 7.38, 5.74], [8.69, 7.88, 3.38], [6.44, 0.34, 3.49], [0.64, 4.01, 8.16], [3.8, 3.53, 4.08], [6.36, 5.95, 0.8], [0.34, 6.98, 5.11], [3.65, 9.35, 4.03], [1.55, 4.64, 2.75], [3.05, 9.25, 1.33], [8.72, 4.95, 6.13], [8.76, 6.44, 1.32], [4.04, 6.41, 8.15], [9.3, 9.66, 5.94], [3.66, 2.27, 7.86], [2.81, 4.84, 6.54], [1.12, 2.02, 3.31], [1.05, 3.29, 0.78], [3.76, 1.23, 2.49], [6.31, 3.09, 5.87], [3.98, 4.94, 1.65], [2.49, 7.67, 9.52], [6.69, 9.75, 6.22], [1.12, 1.45, 9.34], [5.35, 5.35, 5.91], [10.17, 6.63, 8.36], [5.48, 8.75, 8.67], [5.93, 8.13, 3.48], [5.43, 3.82, 8.26]]}}, "density": {"method": "The volume that VASP's r²SCAN+rVV10 gave after the learned potential's quench.", "known_error": "It was 4% from the measured density (root mean square) in 45 oxide glasses and dense films.", "g_per_cm3": 8.31}, "thermal_conductivity": {"method": "Calculated by the harmonic theory of Allen and Feldman, in r²SCAN+rVV10 without spin, by our plane-wave PAW DFT code. That relaxed the cell's atoms again at its volume, to 0.003 eV/Å, and found its force constants by perturbation theory, at 500 eV and Γ. They were interpolated to 4×4×4 wavevectors, with the long-ranged forces of the Born charges. A mode's diffusivity sums its couplings to the others by the heat flux, and we gave that sum's delta function a Gaussian's standard deviation of 1.3 meV, which is four spacings of the lower half of the modes. The modes have Bose–Einstein statistics, and the structure is frozen at every temperature. Anharmonicity, the long free paths of sound waves, any electrons' heat and a film's interfaces are left out.", "known_error": "It usually reads low, and it failed its check on films. For about 55 bulk oxide glasses at room temperature, it gave a median 0.8 of the measured value, and 0.65 to 1.1 for eight in ten. About a quarter of those were measured as diffusivities, which we multiplied by our own heat capacities. For 19 oxide and nitride films the median was 0.8 too, but that range was 0.5 to 1.6, and it predicted the changes between one laboratory's films no better than assuming none. In–Zn and In–Ga–Zn oxides read 0.45 to 0.75, and no oxide of Hf or Zr could be checked. Other temperatures are nearly unchecked, and the cold values can be much lower still, as Si₃N₄'s was at 100 K.", "at_300_k_w_per_m_k": 0.908, "along_x_y_and_z_at_300_k_w_per_m_k": [0.919, 0.886, 0.919], "by_temperature_w_per_m_k": {"100 K": 0.389, "150 K": 0.571, "200 K": 0.718, "250 K": 0.828, "300 K": 0.908, "400 K": 1.01, "500 K": 1.07, "600 K": 1.1}}, "dielectric_response": {"method": "Perturbation theory in r²SCAN+rVV10 by our DFT code, on a shifted 2×2×2 mesh, with the ions' part from the harmonic modes at Γ. One soft mode can dominate that part in a cell.", "known_error": "These weren't themselves checked against measurements. In 356 oxide cells both constants were a median 2% above those of a method in VASP, whose static constant erred by about 25% against measured oxides. That one was 1.6 to 1.8 times too high for five of nine films with much La or Zr, and only 0.4 to 0.6 of the four highest measured constants, those of Nb₂O₅, SrTa₂O₆, LaLuO₃ and a bismuth borate.", "electronic_dielectric_constant": 4.14, "static_dielectric_constant": 20.6, "mean_born_charges_e": {"Al": 3.08, "Hf": 4.81, "Mg": 2.24, "O": -2.33}}, "run_times": ["r²SCAN+rVV10 relaxation, perturbation theory with a field and Allen–Feldman sums in our DFT code (97 atoms): 605 s on 16 vCPUs (AMD EPYC)."]}